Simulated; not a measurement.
{"material": "amorphous Al₀.₅Hf₀.₅O₁.₂₇N₀.₃₂ on GaN", "family": "amorphous insulators on GaN and silicon carbide", "design": {"channel": "GaN", "host": "Al", "guest": "Hf", "share": 0.5, "nitrogen": 0.2}, "what": "one cell of amorphous Al₀.₅Hf₀.₅O₁.₂₇N₀.₃₂", "formula": "Al22Hf22N14O56", "method": "Quenched from the melt with the learned potential PET-MAD, which also gave the vibrations, and relaxed with its cell in r²SCAN (our DFT code). The gap with vibrations is from one snapshot, so its difference from the gap at rest is noisy. A gap is at Γ. It passes over one filled level for every 20 anions, and up to as many empty ones that are spread over fewer than ten atoms. The optical permittivity is from r²SCAN in VASP.", "check_against_measurements": {"summary": "Barriers for holes were compared with 18 photoemission values from three groups, mostly of simple oxides on GaN. A change of insulator within one group's values was 0.63 eV off, against 1.03 eV for predicting no change, but among the metal oxides alone it was hardly better than predicting no change. Barriers for electrons failed the same check (1.6 eV off, no better than no change), and oxynitrides, the interface's own dipole and the other properties are unchecked.", "properties": {"barrier for holes": {"bar": "missed, with an error in a change of 0.63 eV, where 0.5 was allowed and predicting no change gives 1.03", "least_change_taken_as_resolved": "0.65 eV"}}, "failed": {"barrier for electrons": "an error in a change of 1.63 eV, against a bar of 0.50 and 1.60 for predicting no change"}}, "known_limit": "Against 12 measured cases on GaN and SiC, ten of this method's conduction edges were within about 0.8 eV, as often high as low. MgO's was about 3 eV too low, and that of an oxide of Al and Ti 1.5 eV too high. So a change in the barrier for electrons between insulators was no better than predicting none.", "caveats": ["By our own rule, a cell is partly crystallised if its cations' strongest Bragg peak is over half a perfect crystal's. Glassy ones have 0.15 to 0.4 of it, and some lie between.", "The hybrid's gaps of these glasses can miss those of real films by about 2 eV either way. Silica's is 9.9 eV against a measured 8.9 (Afanas'ev and Stesmans, 2000), and MgO's barriers on GaN are 2.3 eV for holes and 0.1 for electrons, against a measured 1.2 and 2.8 (Supardan and colleagues, 2019)."], "quench_ps": 14.1, "partly_crystallised": false, "density_g_cm3": 6.562, "optical_permittivity_zz": 3.841, "gap_ev": {"r2scan": 3.762, "hse06": 4.675, "dielectric_dependent_pbe0": 5.521, "dielectric_dependent_pbe0_with_vibrations": 5.428}, "cations": {"Al": {"anions_around": 4.273, "median_bond_angstrom": 1.815}, "Hf": {"anions_around": 6.182, "median_bond_angstrom": 2.127}}, "largest_force_left_ev_angstrom": 0.044, "structure_from_learned_potential": {"lattice_angstrom": [[11.225, 0.0, 0.0], [0.0, 11.225, 0.0], [0.0, 0.0, 11.225]], "sites_fractional": [["Al", 0.4001, 0.0048, 0.4221], ["O", 0.681, 0.0349, 0.1153], ["O", 0.2084, 0.48, 0.4779], ["O", 0.1057, 0.9526, 0.674], ["O", 0.6341, 0.2942, 0.4016], ["O", 0.4175, 0.6694, 0.4206], ["Al", 0.6477, 0.8487, 0.3997], ["Al", 0.526, 0.6264, 0.3231], ["O", 0.4344, 0.3895, 0.4934], ["Hf", 0.7668, 0.6859, 0.6065], ["N", 0.4374, 0.9295, 0.0728], ["O", 0.2129, 0.5558, 0.2303], ["Hf", 0.5256, 0.0291, 0.2024], ["Hf", 0.7697, 0.725, 0.9406], ["O", 0.9813, 0.5694, 0.2193], ["O", 0.6422, 0.7316, 0.294], ["O", 0.0968, 0.7564, 0.2878], ["Hf", 0.9412, 0.3887, 0.1905], ["O", 0.9368, 0.6613, 0.9857], ["O", 0.439, 0.6565, 0.8984], ["Hf", 0.0909, 0.687, 0.1078], ["Al", 0.9697, 0.9697, 0.0305], ["N", 0.931, 0.0278, 0.1807], ["O", 0.2968, 0.9431, 0.8916], ["Al", 0.3506, 0.499, 0.1854], ["Al", 0.2521, 0.9009, 0.0426], ["O", 0.6398, 0.7506, 0.0497], ["N", 0.6977, 0.5215, 0.6567], ["O", 0.1404, 0.7371, 0.7415], ["O", 0.6948, 0.0736, 0.3403], ["O", 0.6311, 0.5154, 0.37], ["O", 0.5299, 0.2069, 0.2164], ["O", 0.3331, 0.4053, 0.0547], ["O", 0.2493, 0.2776, 0.3361], ["Hf", 0.5853, 0.8855, 0.7103], ["Hf", 0.2905, 0.956, 0.7], ["O", 0.1069, 0.0407, 0.3377], ["O", 0.8685, 0.1053, 0.5294], ["O", 0.5924, 0.2575, 0.6329], ["Al", 0.1767, 0.3893, 0.0139], ["Al", 0.4669, 0.7066, 0.5603], ["O", 0.4898, 0.1239, 0.4745], ["Hf", 0.6749, 0.1459, 0.5065], ["O", 0.2251, 0.0548, 0.0854], ["N", 0.4097, 0.8064, 0.6831], ["N", 0.2477, 0.13, 0.7358], ["Hf", 0.4387, 0.2277, 0.742], ["Al", 0.145, 0.3436, 0.4339], ["O", 0.0045, 0.9111, 0.4866], ["O", 0.2707, 0.7434, 0.0633], ["Al", 0.7296, 0.0102, 0.9677], ["Al", 0.4585, 0.3258, 0.9839], ["Hf", 0.3148, 0.6717, 0.768], ["Hf", 0.8007, 0.6398, 0.2816], ["O", 0.0245, 0.4057, 0.356], ["Al", 0.6775, 0.3868, 0.9189], ["N", 0.0984, 0.2376, 0.5427], ["O", 0.4565, 0.4104, 0.2595], ["Hf", 0.4646, 0.7454, 0.0538], ["Al", 0.9791, 0.5264, 0.916], ["Al", 0.8495, 0.9457, 0.5466], ["O", 0.8499, 0.6318, 0.4475], ["Al", 0.082, 0.5947, 0.6802], ["O", 0.8414, 0.8984, 0.9596], ["O", 0.8032, 0.8817, 0.4063], ["O", 0.463, 0.0363, 0.7367], ["O", 0.933, 0.397, 0.0049], ["N", 0.6789, 0.74, 0.7797], ["O", 0.777, 0.484, 0.1908], ["N", 0.4084, 0.1778, 0.9301], ["N", 0.2835, 0.9735, 0.518], ["O", 0.0878, 0.8645, 0.0545], ["N", 0.4403, 0.5723, 0.6557], ["O", 0.7931, 0.3384, 0.8262], ["O", 0.0358, 0.0809, 0.9372], ["O", 0.8799, 0.7739, 0.2011], ["Hf", 0.5733, 0.5668, 0.791], ["N", 0.9542, 0.5276, 0.7516], ["Hf", 0.9406, 0.2391, 0.9002], ["Hf", 0.4285, 0.2586, 0.3604], ["Hf", 0.9667, 0.893, 0.3008], ["O", 0.5123, 0.9195, 0.3503], ["O", 0.3543, 0.0846, 0.2893], ["Hf", 0.6071, 0.4172, 0.5336], ["Hf", 0.0978, 0.5898, 0.37], ["O", 0.6046, 0.9665, 0.885], ["O", 0.8226, 0.3398, 0.5693], ["O", 0.0698, 0.6715, 0.5398], ["O", 0.8855, 0.8217, 0.6472], ["O", 0.1051, 0.2985, 0.1375], ["O", 0.6042, 0.3488, 0.0546], ["O", 0.3074, 0.3299, 0.6715], ["Al", 0.9376, 0.2362, 0.5808], ["Al", 0.4532, 0.0159, 0.9211], ["O", 0.6945, 0.9906, 0.605], ["N", 0.5245, 0.3855, 0.8407], ["Hf", 0.644, 0.3676, 0.2323], ["N", 0.1441, 0.2999, 0.8844], ["Al", 0.83, 0.4301, 0.7028], ["O", 0.4564, 0.6185, 0.1794], ["Al", 0.0459, 0.815, 0.6207], ["Al", 0.3257, 0.4661, 0.5921], ["Hf", 0.1798, 0.1466, 0.2247], ["Al", 0.1582, 0.2669, 0.7092], ["N", 0.6189, 0.7736, 0.5443], ["O", 0.1237, 0.5371, 0.9921], ["O", 0.2203, 0.5296, 0.7047], ["O", 0.985, 0.2383, 0.73], ["Al", 0.7912, 0.1022, 0.2146], ["O", 0.8046, 0.1415, 0.9468], ["O", 0.8071, 0.2627, 0.2159], ["Hf", 0.1248, 0.0497, 0.5185], ["Hf", 0.2131, 0.1347, 0.9118], ["O", 0.7053, 0.5439, 0.9224]]}, "structure_after_r2scan": {"lattice_angstrom": [[10.96, -0.215, 0.116], [-0.215, 11.35, -0.211], [0.116, -0.211, 11.427]], "sites_fractional": [["Al", 0.4111, 0.0024, 0.4265], ["O", 0.6911, 0.0253, 0.1353], ["O", 0.1997, 0.4795, 0.4777], ["O", 0.1069, 0.9502, 0.6725], ["O", 0.6297, 0.3069, 0.405], ["O", 0.4144, 0.6842, 0.4198], ["Al", 0.6548, 0.847, 0.3995], ["Al", 0.5196, 0.6353, 0.3189], ["O", 0.4057, 0.3759, 0.4843], ["Hf", 0.767, 0.6814, 0.6025], ["N", 0.4331, 0.925, 0.0663], ["O", 0.215, 0.544, 0.2395], ["Hf", 0.5159, 0.0217, 0.1989], ["Hf", 0.767, 0.7296, 0.9338], ["O", 0.9806, 0.5717, 0.2205], ["O", 0.6453, 0.7337, 0.2898], ["O", 0.1042, 0.7547, 0.2881], ["Hf", 0.9364, 0.3952, 0.1857], ["O", 0.9328, 0.6644, 0.9811], ["O", 0.4321, 0.653, 0.8934], ["Hf", 0.0779, 0.6947, 0.108], ["Al", 0.9727, 0.9747, 0.0338], ["N", 0.9527, 0.0471, 0.1851], ["O", 0.2926, 0.9489, 0.8925], ["Al", 0.3499, 0.4886, 0.1874], ["Al", 0.2539, 0.9069, 0.0428], ["O", 0.6339, 0.7515, 0.044], ["N", 0.6974, 0.5134, 0.6486], ["O", 0.1414, 0.7375, 0.7377], ["O", 0.7425, 0.1038, 0.3657], ["O", 0.6106, 0.5217, 0.3683], ["O", 0.5398, 0.1978, 0.219], ["O", 0.3298, 0.4088, 0.0516], ["O", 0.2306, 0.2614, 0.321], ["Hf", 0.5937, 0.8914, 0.7096], ["Hf", 0.2916, 0.9558, 0.699], ["O", 0.1163, 0.034, 0.3431], ["O", 0.9243, 0.0811, 0.5419], ["O", 0.578, 0.2796, 0.6297], ["Al", 0.1717, 0.3953, 0.0116], ["Al", 0.4681, 0.7086, 0.5588], ["O", 0.4959, 0.13, 0.474], ["Hf", 0.6782, 0.166, 0.5134], ["O", 0.2234, 0.0627, 0.0902], ["N", 0.4141, 0.8063, 0.6853], ["N", 0.2544, 0.1311, 0.7403], ["Hf", 0.441, 0.2333, 0.7463], ["Al", 0.1408, 0.3406, 0.4266], ["O", 0.0211, 0.8895, 0.4806], ["O", 0.2622, 0.7474, 0.0627], ["Al", 0.728, 0.0094, 0.9823], ["Al", 0.4571, 0.3283, 0.9863], ["Hf", 0.3143, 0.6722, 0.7626], ["Hf", 0.8041, 0.6453, 0.2756], ["O", 0.0182, 0.4016, 0.3507], ["Al", 0.6788, 0.3933, 0.9227], ["N", 0.1147, 0.2423, 0.5468], ["O", 0.4468, 0.3937, 0.2531], ["Hf", 0.4542, 0.7378, 0.0511], ["Al", 0.971, 0.5269, 0.914], ["Al", 0.8536, 0.942, 0.5444], ["O", 0.8468, 0.6358, 0.4383], ["Al", 0.0755, 0.5925, 0.6781], ["O", 0.8416, 0.902, 0.9683], ["O", 0.812, 0.8872, 0.3989], ["O", 0.4722, 0.0367, 0.7417], ["O", 0.9195, 0.4016, 0.0008], ["N", 0.6784, 0.7381, 0.7745], ["O", 0.7702, 0.4885, 0.1929], ["N", 0.4133, 0.1781, 0.9345], ["N", 0.2916, 0.9709, 0.524], ["O", 0.0863, 0.8712, 0.0593], ["N", 0.4437, 0.5681, 0.6421], ["O", 0.7861, 0.3311, 0.8246], ["O", 0.0338, 0.085, 0.9417], ["O", 0.897, 0.7758, 0.1938], ["Hf", 0.5737, 0.5613, 0.7867], ["N", 0.9478, 0.5197, 0.7516], ["Hf", 0.9374, 0.2406, 0.9022], ["Hf", 0.4161, 0.2445, 0.3529], ["Hf", 0.9851, 0.894, 0.3056], ["O", 0.5317, 0.9272, 0.3499], ["O", 0.3635, 0.0695, 0.2974], ["Hf", 0.5771, 0.4307, 0.5254], ["Hf", 0.0986, 0.5869, 0.3687], ["O", 0.6083, 0.965, 0.8891], ["O", 0.822, 0.3029, 0.5791], ["O", 0.0651, 0.6645, 0.5424], ["O", 0.8847, 0.8222, 0.6411], ["O", 0.0893, 0.3031, 0.126], ["O", 0.6032, 0.3553, 0.0561], ["O", 0.3132, 0.3372, 0.6863], ["Al", 0.9532, 0.2238, 0.5905], ["Al", 0.4542, 0.0182, 0.916], ["O", 0.7024, 0.0018, 0.6014], ["N", 0.523, 0.3895, 0.8468], ["Hf", 0.6375, 0.3663, 0.2344], ["N", 0.146, 0.2994, 0.8861], ["Al", 0.8197, 0.4165, 0.6993], ["O", 0.453, 0.6148, 0.1777], ["Al", 0.0495, 0.8111, 0.6154], ["Al", 0.313, 0.4591, 0.5915], ["Hf", 0.1283, 0.1423, 0.2102], ["Al", 0.1641, 0.2644, 0.7158], ["N", 0.6266, 0.7761, 0.5431], ["O", 0.1162, 0.5391, 0.9952], ["O", 0.2143, 0.5298, 0.7019], ["O", 0.9908, 0.2279, 0.7366], ["Al", 0.8021, 0.1112, 0.2233], ["O", 0.8002, 0.1432, 0.9608], ["O", 0.8046, 0.2685, 0.2087], ["Hf", 0.1269, 0.0477, 0.5204], ["Hf", 0.2157, 0.138, 0.9142], ["O", 0.7084, 0.5485, 0.9152]]}, "run_times": ["r²SCAN and HSE06 on the channel's crystal in our DFT code (4 atoms): 11 s on 16 vCPUs (Intel Xeon).", "melt, quench and vibrations of the glass with PET-MAD, 6 runs (114 atoms): 3,104 to 4,281 s each on 4 vCPUs (AMD EPYC).", "r²SCAN relaxation of the glass in our DFT code, 6 runs (114 atoms): 205 to 747 s each on 16 vCPUs (Intel Xeon).", "levels of the glass in our DFT code, once with HSE06 and twice with dielectric-dependent PBE0, 6 runs (114 atoms): 409 to 640 s each on 16 vCPUs (AMD EPYC).", "melt and quench of the insulator on the channel with PET-MAD, 10 runs (295 atoms): 1,463 to 2,541 s each on 16 vCPUs (AMD EPYC).", "r²SCAN relaxation of the stack in our DFT code, 10 runs (385 atoms): 346 to 1,913 s each on 16 vCPUs (AMD EPYC, Intel Xeon)."]}